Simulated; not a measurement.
{"formula": "CuCrP2S6", "space_group": "P2_1/c", "property": "relaxed structure and formation energy", "method": {"name": "r²SCAN+rVV10", "program": "dft", "known_error": "On layered crystals in our tests, it missed measured formation enthalpies by 0.08 eV per atom and volumes by 1.9% on average. Its competing phases and elements may have used any of our builds. Put on one zero, their energies agreed within 0.13 meV per atom in nine of ten, but about one magnetic run in fifty ended in another state."}, "notes": ["The hull is built from a list of measured and predicted phases of these elements, in the same method. Most of those were relaxed by a learned potential and then loosely by DFT, which in a few left the potential's cell as it was.", "In our tests the cohesive energies of 22 transition metals missed by 0.4 eV per atom on average, and a compound carries its elements' errors in proportion.", "A label such as P1 counts that element's sites, in the structure's order.", "Our list of phases has no other structure of this formula, so none was compared.", "Without a U, the gap in r²SCAN+rVV10 of a compound with moments on an open d shell can be several times too narrow.", "r²SCAN+rVV10 can choose the wrong magnetic order, or give one to a crystal that really has none."], "caution": "Some of these results are doubtful; see the notes after them.", "values": {"formation_energy_eV_per_atom": -0.505, "energy_above_hull_meV_per_atom": 0, "cohesive_energy_eV_per_atom": 3.85, "band_gap_eV": 1.47, "gap_is_direct": false, "least_direct_gap_eV": 1.49, "density_g_per_cm3": 3.12, "volume_Å3_per_atom": 19.68, "magnetic_order": "antiferromagnetic", "kind_of_order_is_decided_in_this_method": false, "net_moment_μB_per_formula_unit": 0.0, "dimensions_of_bonding": 2, "is_polar": false, "nearest_neighbours_Å": {"P–S": 2.01, "Cu–S": 2.19, "Cr–S": 2.43}, "neighbours": {"Cu": "3 S (2 at 2.19 and 1 at 2.20 Å) [CuS₃ trigonal plane]", "Cr": "6 S at 2.43 to 2.46 Å [CrS₆ octahedron, angles 80 to 102°]", "P1 and P2": "3 S at 2.01 to 2.08 Å and 1 P at 2.17 Å", "S1, S2 and S4": "1 P at 2.07 to 2.08 Å, 1 Cu at 2.19 to 2.20 Å and 1 Cr at 2.44 to 2.46 Å", "S3, S5 and S6": "1 P at 2.01 Å and 1 Cr at 2.43 to 2.44 Å (P–S–Cr 105 to 106°)"}, "shortest_distances_of_other_pairs_Å": {"Cu–Cr": 3.71}, "lowest_mixture_of_other_formulas": [{"formula": "CrPS4", "space_group": "C2/m", "share_of_atoms": 0.6, "formation_energy_eV_per_atom": -0.625}, {"formula": "Cu3PS4", "space_group": "Pmn2_1", "share_of_atoms": 0.267, "formation_energy_eV_per_atom": -0.376, "structure_is_from": "the Materials Project"}, {"formula": "PS", "space_group": "P2_1/c", "share_of_atoms": 0.133, "formation_energy_eV_per_atom": -0.182, "structure_is_by_analogy": true}], "energy_above_that_mixture_meV_per_atom": -5}, "measured": ["Measured at an unlisted temperature, in space group Pc: a = 5.935 Å, b = 10.282 Å, c = 13.368 Å and β = 106.78° (Maisonneuve et al., Chemistry of Materials, 1993; COD 1000355). The relaxed volume is 0.8% larger. The relaxed crystal is more symmetric than the measured one: its cell's shape differs by strains of up to 0.4%, and its atoms are displaced by up to 0.22 Å.", "Measured on CrCuP2S6 (Pc): volume 19.53 Å³/atom (diffraction)."], "structure": {"cell": {"a": 5.936, "b": 10.295, "c": 13.448, "beta": 106.64}, "sites": [["Cu", "4e", 0.1789, 0.2482, 0.1393], ["Cr", "4e", 0.2514, 0.5851, 0.7492], ["P", "4e", 0.2057, 0.5858, 0.1677], ["P", "4e", 0.3115, 0.5786, 0.3359], ["S", "4e", 0.0034, 0.5604, 0.3777], ["S", "4e", 0.0225, 0.5711, 0.8745], ["S", "4e", 0.0228, 0.7477, 0.6298], ["S", "4e", 0.4667, 0.7418, 0.8802], ["S", "4e", 0.4856, 0.5807, 0.6267], ["S", "4e", 0.4903, 0.0719, 0.3695]], "relaxed_in": "r²SCAN+rVV10", "before_relaxation": {"source": "a measured one from the Crystallography Open Database", "space_group": "Pc", "cell": {"a": 5.935, "b": 10.282, "c": 13.368, "beta": 106.78}, "sites": [["Cu", "2a", 0, 0, 0], ["Cu", "2a", 0.37, 0.496, 0.293], ["Cr", "2a", 0.456, 0.17, 0.891], ["Cr", "2a", 0.929, 0.332, 0.395], ["P", "2a", 0.008, 0.337, 0.972], ["P", "2a", 0.386, 0.163, 0.29], ["P", "2a", 0.474, 0.162, 0.462], ["P", "2a", 0.883, 0.332, 0.799], ["S", "2a", 0.159, 0.316, 0.271], ["S", "2a", 0.176, 0.491, 0.513], ["S", "2a", 0.19, 0.183, 0.517], ["S", "2a", 0.192, 0.312, 0.764], ["S", "2a", 0.217, 0.176, 0.012], ["S", "2a", 0.219, 0.011, 0.77], ["S", "2a", 0.654, 0.004, 0.016], ["S", "2a", 0.668, 0.174, 0.76], ["S", "2a", 0.686, 0.318, 0.514], ["S", "2a", 0.697, 0.332, 0.007], ["S", "2a", 0.715, 0.168, 0.272], ["S", "2a", 0.731, 0.491, 0.263]]}}, "notes_on_the_results": {"notes": ["DFT reaches this structure both by itself and after a learned potential has taken the relaxation's first steps. No distortion of lower symmetry was looked for, except any that an order of spins or orbitals brings, so the crystal may be unstable against one.", "The crystal's relaxation began in space group Pc with 40 atoms in the primitive cell, and ended within 0.03 Å of the higher symmetry of space group P2_1/c.", "Through its 3 S, Cu shares corners with 3 Cr and 3 P. Through its 6 S, Cr shares corners with 3 Cu and 6 P. Through its 3 S, P1 shares corners with 1 Cu and 3 Cr. Through its 3 S, P2 shares corners with 2 Cu and 3 Cr.", "The strongest bonds, judged by their lengths, form layers, and the shortest contact between those is Cu–S at 3.47 Å.", "The formation energy is relative to fcc Cu, antiferromagnetic bcc Cr, black P (measured enthalpies usually start from red P or else from white P, which lies higher) and orthorhombic S₈.", "The PS in the mixture lies 24 meV per atom below a measured form, which is in space group C2/c (COD 2106562).", "The relaxed crystal is itself among the listed phases, and the Materials Project or the COD lists a sample in its space group.", "The magnetic order is undecided, since the lowest states are too close to rank with confidence.", "The gap depends on the order: in r²SCAN+rVV10 and on the same k-points, another state, with a net moment of 3.0 μB per formula unit, has a gap that is 0.08 eV narrower.", "The band gap is indirect, from a point near k = (0.32, 0, 0.2) to the zone-boundary point k = (0.5, 0, −0.5). At their nearest, the two edges' k-points lie 0.28 Å⁻¹ apart. The least direct gap lies at a point near k = (0.33, 0, 0.27). Here k is in the reciprocal axes of the conventional cell."]}, "run_times": {"relaxation_and_ground_state": ["The learned potential PET-OMat, first guess at the structure, which DFT may not use (40 atoms): 13 s on 4 vCPUs (AMD EPYC).", "r²SCAN+rVV10 single point, 26 runs: from 9 s (40 atoms, 16 k-points, light settings) to 41 s (80 atoms, 8 k-points, spin-polarised, light settings) on 16 vCPUs (AMD EPYC), summing to 11 min.", "r²SCAN+rVV10 relaxation, 10 runs (40 atoms, spin-polarised): from 38 s (16 k-points, 4 steps) to 76 s (16 k-points, 7 steps) on 16 vCPUs (AMD EPYC), summing to 9.1 min.", "r²SCAN+rVV10 single point with band energies, 3 runs (40 atoms, 48 k-points, spin-polarised): from 66 s (bands at 10 k-points) to 2.3 min (bands at 63 k-points) on 16 vCPUs (AMD EPYC), summing to 4.7 min.", "Together these used 6.7 vCPU-hours."]}}